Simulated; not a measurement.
{"formula": "Cu2CdSnS4", "space_group": "I-42m", "property": "a calculation that gave no result", "of": {"calculation": "band gap's change with temperature"}, "method": {"name": "the non-adiabatic theory of Allen, Heine and Cardona, with r²SCAN's electrons and harmonic phonons from displaced atoms in a supercell", "program": "dft"}, "notes": ["The remaining notes are on the crystal's structure and ground state.", "The ground state's two gaps alone don't show whether spin–orbit coupling has inverted the bands.", "r²SCAN puts Cu's and Ag's filled d levels too high, so such a compound's gap is typically 0.6 to 1.1 eV too narrow, and can close."], "structure": {"cell": {"a": 5.583, "c": 10.879}, "sites": [["Cu", "4d", 0, 0.5, 0.25], ["Cd", "2a", 0, 0, 0], ["Sn", "2b", 0, 0, 0.5], ["S", "8i", 0.2415, 0.2415, 0.3603]], "relaxed_in": "r²SCAN", "starting_structure": "a calculated one from the Materials Project"}, "ground_state": {"method": "r²SCAN", "program": "dft", "energy_above_hull_meV_per_atom": 6, "magnetic_order": "none"}, "notes_on_the_results": {"notes": ["The long polar waves need the crystal's Born charges, which couldn't be had. In r²SCAN the least direct gap is under 0.3 eV, which is too small for us to rely on the response to a field."]}, "run_times": {"this_calculation": ["r²SCAN single point, 8 runs (8 atoms, 245 k-points): 17 to 21 s each on 4 vCPUs (AMD EPYC), summing to 2.5 min.", "r²SCAN DFPT permittivity and Born charges with their ground state, 2 runs (8 atoms): 14 min (972 k-points, 8,064-point k-mesh for the field's response in a reduced basis) and 17 min (245 k-points, 7,488-point k-mesh for the field's response in a reduced basis) on 32 vCPUs (AMD EPYC).", "The learned potential PET-OMAD, relaxation, and quasi-harmonic phonons in supercells (8-atom unit cell): 82 s on 4 vCPUs (Intel Xeon).", "r²SCAN single point with band energies, 7 runs (8 atoms, 147 k-points, bands at 90 k-points): 30 to 47 s each on 4 vCPUs, summing to 4.8 min.", "The learned potential PET-MAD, relaxation, and quasi-harmonic phonons in supercells (8-atom unit cell): 3.3 min on 4 vCPUs (AMD EPYC).", "Together these used 17 vCPU-hours."]}}